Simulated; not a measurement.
{"formula": "La2Co2Te", "space_group": "P6_3/mmc", "property": "Bader charges", "method": {"name": "r²SCAN, with Bader's analysis of the density", "program": "our DFT code", "known_error": "In our tests on over 100 crystals, our DFT code's and VASP's mean charges of an element differed by 0.01 e in the median, and by about 0.3 e at most, in perchlorates, where our DFT code's match a calculation with all the electrons."}, "notes": ["A Bader charge is not an oxidation state: in a salt it's usually smaller, and in an alloy it also counts how the atoms share the space.", "Our own script averages the atoms' charges, and gives any maximum of the density on a bond between two like atoms of a non-metal or metalloid to those atoms.", "Electrons between the atoms, as in an electride, count as an atom's unless the density has a maximum there.", "The values leave out spin–orbit coupling.", "The remaining notes are on the crystal's structure and ground state.", "r²SCAN can give a metal moments that are too large, or that the real one lacks, and can choose the wrong order."], "caution": "The crystal's structure or ground state is in some doubt; see the notes after the results.", "values": {"mean_charges_e": {"La": 1.49, "Co": -0.86, "Te": -1.25}, "mean_basin_volumes_Å3": {"La": 23.5, "Co": 20.4, "Te": 40.7}}, "structure": {"cell": {"a": 4.153, "c": 17.191}, "sites": [["La", "4e", 0, 0, 0.1164], ["Co", "4f", "1/3", "2/3", 0.5043], ["Te", "2c", "1/3", "2/3", 0.25]], "relaxed_in": "r²SCAN", "starting_structure": "a calculated one, made by putting other elements into a structure from the Materials Project or the Crystallography Open Database and relaxing it with the learned potential PET-OMat"}, "ground_state": {"method": "r²SCAN", "program": "our DFT code", "energy_above_hull_meV_per_atom": 60, "magnetic_order": "ferromagnetic", "kind_of_order_is_decided_in_this_method": false}, "notes_on_the_results": {"notes": ["The remaining notes are on the crystal's structure and ground state.", "The magnetic order is undecided, since the lowest states are too close to rank with confidence."]}, "run_times": {"this_property": ["Our DFT code, r²SCAN single point with Bader charges (10 atoms, 432 k-points, spin-polarised): 46 s on 16 vCPUs (AMD EPYC)."]}}